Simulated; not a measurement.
{"film": "amorphous In–Ga–Zn oxide (In:Ga:Zn = 2:2:1)", "defect": "none", "method": "Plane-wave PAW DFT in VASP 6.6.1, with the potentials In_d, Ga_d_GW, Zn, O and H, at 450 eV, in a periodic amorphous cell of about 72 metal atoms, made self-consistent at the one k-point (¼, ¼, ¼). Each run begins with a rough one in PBEsol, which in a charged cell gives a BRMIX warning, as it starts from neutral atoms. Every run is a single point at a structure that r²SCAN relaxed in our DFT code, in a cell that a learned potential had quenched. The O K edge is the absorption of X-rays by one O's 1s electron, in the dipole approximation, as the mean of three polarisations. The cell is made self-consistent, without spin, with a whole 1s electron or half of one taken from that O and from the cell, in the meta-GGA r²SCAN or LAK. With that density held, the empty levels are found at four special k-points. A line's energy is its level, plus the cost in total energy of the whole hole in the same functional, plus one constant for each method, which puts crystalline ZnO's highest peak at 537.6 eV, the median of seven published spectra, which span 1.1 eV. Lines are Gaussians, 1 eV wide at half height, and there are no vibrations or excitations of a second electron. Everything is for 528 to 548 eV. The edge is where the cross-section first reaches 0.25 Mb, the mean energy is weighted by it, and a peak is a maximum that stands out by 3% of the highest. An initial-state shift is the depth of r²SCAN's 1s level with no hole, less the mean in the perfect cell. The O were drawn at random. In, Ga and Zn count as bonded to O within 2.65, 2.35 and 2.5 Å, and to H within 2.45, 2.2 and 2.25, and H to O within 1.3.", "film's_making": "The film is modelled by 8 cubic, periodic and stoichiometric cells of 168 atoms, with no surface and no hydrogen of their own. A learned potential cooled each from a melt, at 10 K/ps from 1,900 to 700 K, at no pressure. r²SCAN relaxed the cells to zero pressure, though a cube keeps a shear stress of about 1 GPa, and aged them: it put a vacancy (neutral, and +2) or a proton at each O, or a hydride beside each metal atom, relaxed, undid that and relaxed again, and kept any form that was over 0.04 eV lower with no O–O or metal–metal bond. A wider search can still find lower ones. A sputtered or ALD film isn't made so, and its structure may differ.", "known_errors": "At three sites in r²SCAN with a whole hole, a 3×3×3 mesh in place of the four k-points changed the cross-section by 1% on average, and moved the edge and peaks by at most 0.1 eV, though a faint peak can come or go. No larger cell was tried, and no second code has repeated a spectrum.", "lab_check": "Six measured peaks of crystalline β-Ga₂O₃, In₂O₃ and Mg(OH)₂ were compared with our nearest ones. On the scale that we had fixed beforehand, from the highest peaks of ZnO and MgO, r²SCAN's with a whole hole were 1.0 eV off on average, or 30% of the peaks' spacing, which misses our bar of 15%. That matched different peaks of MgO, so after seeing the spectra we set the scale here on ZnO alone. On it the miss is 0.5 eV (15%) with a whole hole in either functional, which is no fresh test. Half a hole does as well on the oxides, but gives no separate first peak in the hydroxide. The heights weren't checked, and we found no measured spectrum of a film like these or of a defect.", "series": "O K edges: perfect cells of amorphous In–Ga–Zn oxide (In:Ga:Zn = 2:2:1)", "cell": {"name": "cell 6", "atoms": "In28 Ga28 Zn14 O98", "side_Å": 13.03, "film's_density_g/cm³": 5.88}, "atoms": [{"O": "atom 122", "neighbours_(and_how_many_O_each_metal_has)": "Ga at 1.97 Å (5 O), In at 2.17 Å (5 O), In at 2.32 Å (5 O), In at 2.33 Å (5 O)", "initial-state_shift_in_r²SCAN_eV": 0.25, "cross-section_in_Mb_at_every_0.5_eV_from_528_eV": {"r²SCAN, whole hole": "0.00 0.00 0.00 0.00 0.00 0.01 0.05 0.18 0.50 0.96 1.11 0.91 0.69 0.70 0.79 0.72 0.67 0.70 0.76 0.81 0.77 0.69 0.65 0.58 0.55 0.51 0.44 0.38 0.35 0.31 0.27 0.25 0.24 0.26 0.29 0.32 0.35 0.38 0.39 0.39 0.39"}, "peaks_in_eV_(and_Mb)": {"r²SCAN, whole hole": "532.9 (1.12), 535.0 (0.79), 537.6 (0.81)", "r²SCAN, half a hole": "533.0 (1.19), 535.2 (0.84), 537.4 (1.00)", "LAK, whole hole": "532.8 (1.07), 535.0 (0.76), 537.6 (0.76)"}, "edge_eV": {"r²SCAN, whole hole": 531.65, "r²SCAN, half a hole": 531.54, "LAK, whole hole": 531.56}, "mean_energy_eV": {"r²SCAN, whole hole": 538.16, "r²SCAN, half a hole": 538.27, "LAK, whole hole": 538.16}}, {"O": "atom 93", "neighbours_(and_how_many_O_each_metal_has)": "Ga at 1.89 Å (5 O), In at 2.06 Å (6 O), In at 2.25 Å (5 O)", "initial-state_shift_in_r²SCAN_eV": -0.1, "cross-section_in_Mb_at_every_0.5_eV_from_528_eV": {"r²SCAN, whole hole": "0.00 0.00 0.00 0.00 0.01 0.04 0.12 0.29 0.56 0.87 0.98 0.95 0.87 0.66 0.46 0.51 0.61 0.56 0.48 0.47 0.51 0.59 0.71 0.78 0.74 0.65 0.63 0.65 0.62 0.56 0.47 0.40 0.36 0.31 0.28 0.26 0.26 0.29 0.31 0.31 0.32"}, "peaks_in_eV_(and_Mb)": {"r²SCAN, whole hole": "533.0 (0.98), 536.0 (0.61), 539.5 (0.78)", "r²SCAN, half a hole": "533.8 (1.07), 535.9 (0.70), 539.7 (0.94)", "LAK, whole hole": "532.9 (0.93), 536.0 (0.61), 539.6 (0.75)"}, "edge_eV": {"r²SCAN, whole hole": 531.4, "r²SCAN, half a hole": 531.3, "LAK, whole hole": 531.33}, "mean_energy_eV": {"r²SCAN, whole hole": 538.42, "r²SCAN, half a hole": 538.62, "LAK, whole hole": 538.38}}, {"O": "atom 152", "neighbours_(and_how_many_O_each_metal_has)": "Ga at 1.86 Å (4 O), Ga at 1.90 Å (5 O), In at 2.14 Å (6 O)", "initial-state_shift_in_r²SCAN_eV": 0.06, "cross-section_in_Mb_at_every_0.5_eV_from_528_eV": {"r²SCAN, whole hole": "0.00 0.00 0.00 0.00 0.00 0.00 0.02 0.07 0.16 0.30 0.56 0.91 1.10 1.09 0.87 0.70 0.70 0.69 0.76 0.84 0.79 0.71 0.68 0.68 0.66 0.62 0.55 0.52 0.51 0.46 0.43 0.41 0.38 0.37 0.39 0.40 0.38 0.35 0.35 0.35 0.37"}, "peaks_in_eV_(and_Mb)": {"r²SCAN, whole hole": "534.2 (1.12), 537.5 (0.84), 545.4 (0.40)", "r²SCAN, half a hole": "534.5 (1.01), 537.2 (0.93), 539.9 (0.89)", "LAK, whole hole": "534.1 (1.06), 537.5 (0.82), 545.4 (0.39)"}, "edge_eV": {"r²SCAN, whole hole": 532.34, "r²SCAN, half a hole": 532.31, "LAK, whole hole": 532.26}, "mean_energy_eV": {"r²SCAN, whole hole": 538.81, "r²SCAN, half a hole": 539.18, "LAK, whole hole": 538.78}}, {"O": "atom 124", "neighbours_(and_how_many_O_each_metal_has)": "Ga at 1.85 Å (4 O), Ga at 1.96 Å (5 O), In at 2.09 Å (6 O)", "initial-state_shift_in_r²SCAN_eV": -0.16, "cross-section_in_Mb_at_every_0.5_eV_from_528_eV": {"r²SCAN, whole hole": "0.00 0.00 0.00 0.00 0.00 0.00 0.02 0.06 0.15 0.28 0.55 0.95 1.15 1.04 0.89 0.81 0.71 0.60 0.52 0.57 0.75 0.86 0.78 0.66 0.66 0.68 0.67 0.60 0.47 0.38 0.35 0.35 0.39 0.40 0.39 0.37 0.34 0.34 0.38 0.38 0.36"}, "peaks_in_eV_(and_Mb)": {"r²SCAN, whole hole": "534.0 (1.15), 538.5 (0.86), 540.6 (0.68), 544.3 (0.40)", "r²SCAN, half a hole": "534.5 (1.02), 538.4 (0.96), 540.9 (0.94), 544.1 (0.50)", "LAK, whole hole": "534.0 (1.10), 538.6 (0.82), 540.7 (0.65), 544.3 (0.39)"}, "edge_eV": {"r²SCAN, whole hole": 532.41, "r²SCAN, half a hole": 532.43, "LAK, whole hole": 532.39}, "mean_energy_eV": {"r²SCAN, whole hole": 538.83, "r²SCAN, half a hole": 539.16, "LAK, whole hole": 538.81}}, {"O": "atom 132", "neighbours_(and_how_many_O_each_metal_has)": "Ga at 1.95 Å (5 O), Zn at 2.09 Å (5 O), In at 2.11 Å (5 O), In at 2.15 Å (6 O)", "initial-state_shift_in_r²SCAN_eV": -0.11, "cross-section_in_Mb_at_every_0.5_eV_from_528_eV": {"r²SCAN, whole hole": "0.00 0.00 0.00 0.00 0.00 0.01 0.03 0.09 0.19 0.32 0.49 0.69 0.82 0.84 0.92 1.07 1.01 0.80 0.65 0.63 0.70 0.80 0.88 0.95 0.93 0.76 0.61 0.49 0.40 0.39 0.41 0.36 0.29 0.25 0.27 0.29 0.29 0.29 0.31 0.31 0.28"}, "peaks_in_eV_(and_Mb)": {"r²SCAN, whole hole": "535.6 (1.08), 539.7 (0.96)", "r²SCAN, half a hole": "535.7 (1.12), 539.7 (1.28)", "LAK, whole hole": "535.5 (1.07), 539.7 (0.94)"}, "edge_eV": {"r²SCAN, whole hole": 532.26, "r²SCAN, half a hole": 532.23, "LAK, whole hole": 532.29}, "mean_energy_eV": {"r²SCAN, whole hole": 538.62, "r²SCAN, half a hole": 538.97, "LAK, whole hole": 538.61}}, {"O": "atom 121", "neighbours_(and_how_many_O_each_metal_has)": "Ga at 1.84 Å (4 O), In at 2.11 Å (5 O), In at 2.22 Å (5 O)", "initial-state_shift_in_r²SCAN_eV": -0.01, "cross-section_in_Mb_at_every_0.5_eV_from_528_eV": {"r²SCAN, whole hole": "0.00 0.00 0.00 0.00 0.00 0.02 0.06 0.17 0.42 0.69 0.77 0.94 1.16 0.93 0.64 0.59 0.62 0.65 0.77 0.90 0.90 0.78 0.63 0.51 0.50 0.50 0.44 0.38 0.33 0.33 0.35 0.36 0.39 0.39 0.37 0.33 0.30 0.29 0.28 0.27 0.29"}, "peaks_in_eV_(and_Mb)": {"r²SCAN, whole hole": "534.0 (1.16), 537.7 (0.92), 544.3 (0.40)", "r²SCAN, half a hole": "534.3 (1.11), 537.8 (1.13), 544.1 (0.47)", "LAK, whole hole": "533.9 (1.12), 537.6 (0.87), 544.2 (0.39)"}, "edge_eV": {"r²SCAN, whole hole": 531.7, "r²SCAN, half a hole": 531.57, "LAK, whole hole": 531.66}, "mean_energy_eV": {"r²SCAN, whole hole": 538.22, "r²SCAN, half a hole": 538.48, "LAK, whole hole": 538.19}}, {"O": "atom 91", "neighbours_(and_how_many_O_each_metal_has)": "Ga at 1.84 Å (4 O), Ga at 1.86 Å (4 O), In at 2.27 Å (5 O)", "initial-state_shift_in_r²SCAN_eV": 0.08, "cross-section_in_Mb_at_every_0.5_eV_from_528_eV": {"r²SCAN, whole hole": "0.00 0.00 0.00 0.00 0.00 0.00 0.02 0.06 0.16 0.36 0.71 1.02 1.06 1.00 0.80 0.75 0.81 0.86 0.81 0.70 0.66 0.65 0.66 0.61 0.53 0.53 0.55 0.57 0.54 0.47 0.42 0.36 0.34 0.35 0.33 0.34 0.38 0.40 0.41 0.38 0.33"}, "peaks_in_eV_(and_Mb)": {"r²SCAN, whole hole": "533.8 (1.06), 536.5 (0.86), 541.5 (0.57), 546.9 (0.41)", "r²SCAN, half a hole": "534.0 (0.97), 536.5 (1.03), 541.2 (0.77), 546.9 (0.48)", "LAK, whole hole": "533.7 (1.00), 536.1 (0.83), 541.4 (0.56), 547.0 (0.39)"}, "edge_eV": {"r²SCAN, whole hole": 532.27, "r²SCAN, half a hole": 532.37, "LAK, whole hole": 532.19}, "mean_energy_eV": {"r²SCAN, whole hole": 538.71, "r²SCAN, half a hole": 539.07, "LAK, whole hole": 538.69}}, {"O": "atom 81", "neighbours_(and_how_many_O_each_metal_has)": "Ga at 1.86 Å (4 O), Ga at 1.88 Å (4 O), In at 2.18 Å (5 O)", "initial-state_shift_in_r²SCAN_eV": 0.08, "cross-section_in_Mb_at_every_0.5_eV_from_528_eV": {"r²SCAN, whole hole": "0.00 0.00 0.00 0.00 0.00 0.00 0.01 0.04 0.12 0.26 0.43 0.57 0.68 0.83 0.99 0.96 0.90 0.94 1.01 1.04 1.05 0.96 0.86 0.82 0.69 0.51 0.43 0.44 0.39 0.33 0.31 0.30 0.30 0.32 0.33 0.33 0.35 0.38 0.36 0.33 0.32"}, "peaks_in_eV_(and_Mb)": {"r²SCAN, whole hole": "535.1 (1.00), 537.9 (1.06), 546.5 (0.38)", "r²SCAN, half a hole": "539.1 (1.25), 546.1 (0.45)", "LAK, whole hole": "535.1 (0.96), 537.8 (1.01), 546.4 (0.37)"}, "edge_eV": {"r²SCAN, whole hole": 532.48, "r²SCAN, half a hole": 532.4, "LAK, whole hole": 532.41}, "mean_energy_eV": {"r²SCAN, whole hole": 538.76, "r²SCAN, half a hole": 539.2, "LAK, whole hole": 538.74}}], "mean_spectrum_of_those_atoms": {"cross-section_in_Mb_at_every_0.5_eV_from_528_eV": {"r²SCAN, whole hole": "0.00 0.00 0.00 0.00 0.00 0.01 0.04 0.12 0.28 0.50 0.70 0.87 0.94 0.89 0.80 0.76 0.75 0.73 0.72 0.74 0.77 0.76 0.73 0.70 0.66 0.59 0.54 0.50 0.45 0.40 0.37 0.35 0.34 0.33 0.33 0.33 0.33 0.34 0.35 0.34 0.33", "r²SCAN, half a hole": "0.00 0.00 0.00 0.00 0.01 0.03 0.08 0.16 0.30 0.48 0.64 0.78 0.86 0.87 0.85 0.84 0.85 0.82 0.83 0.87 0.91 0.91 0.90 0.91 0.88 0.79 0.73 0.66 0.59 0.53 0.48 0.44 0.42 0.41 0.40 0.39 0.39 0.39 0.39 0.38 0.38", "LAK, whole hole": "0.00 0.00 0.00 0.00 0.00 0.01 0.05 0.14 0.31 0.52 0.69 0.84 0.91 0.86 0.78 0.76 0.74 0.71 0.70 0.71 0.72 0.71 0.69 0.67 0.63 0.57 0.53 0.49 0.44 0.40 0.37 0.35 0.33 0.33 0.33 0.32 0.33 0.33 0.34 0.34 0.33"}, "peaks_in_eV_(and_Mb)": {"r²SCAN, whole hole": "534.0 (0.94), 538.1 (0.77)", "r²SCAN, half a hole": "534.3 (0.88), 538.3 (0.91)", "LAK, whole hole": "534.0 (0.91)"}, "edge_eV": {"r²SCAN, whole hole": 531.92, "r²SCAN, half a hole": 531.83, "LAK, whole hole": 531.85}, "mean_energy_eV": {"r²SCAN, whole hole": 538.57, "r²SCAN, half a hole": 538.87, "LAK, whole hole": 538.55}}, "run_times": ["r²SCAN ground state, with core levels and field gradients, in VASP (168 atoms): 792 s on 16 vCPUs (Intel Xeon).", "r²SCAN single point with a core hole, and its absorption at that density, in VASP, 8 runs (168 atoms): 1,468 to 2,672 s each on 16 vCPUs (AMD EPYC, Intel Xeon).", "r²SCAN single point with half a core hole, and its absorption at that density, in VASP, 8 runs (168 atoms): 1,406 to 3,010 s each on 16 vCPUs (AMD EPYC, Intel Xeon).", "LAK single point with a core hole, and its absorption at that density, in VASP, 8 runs (168 atoms): 2,513 to 3,715 s each on 16 vCPUs (AMD EPYC, Intel Xeon).", "LAK ground state, with core levels and field gradients, in VASP (168 atoms): 1,017 s on 16 vCPUs (AMD EPYC)."]}